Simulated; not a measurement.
{"formula": "Co2Al5", "space_group": "P6_3/mmc", "property": "sound speeds, the Debye temperature, and rough estimates of the thermal conductivity", "method": {"name": "Christoffel's equation for sound, starting from the crystal as relaxed in PBE", "program": "dft", "run_in": "PBE", "by_quantity": ["Debye temperature, longitudinal speed of sound, transverse speed of sound: PBE, from the elastic constants"], "in_general": "The elastic constants, from strained cells in the ground state's own method, give the speeds and the Debye temperature. Cahill's model gives the conductivity of a glass, and Slack's formula a rough one for the crystal, with no scattering calculated and the anharmonicity guessed from Poisson's ratio. In our test on 51 measured crystals, with r²SCAN's elastic constants, Slack's was typically off by a factor of 2.6, either way. The ground state's own program gives the stresses. Our own scripts fit the elastic constants to them, and apply the published formulas."}, "values": {"longitudinal_sound_speed_of_a_polycrystal_in_km/s": 7.44, "shear_sound_speed_of_a_polycrystal_in_km/s": 4.41, "Debye_mean_of_the_sound_speeds_in_km/s": 4.87, "highest_sound_speed_in_any_direction_in_km/s": 7.78, "lowest_sound_speed_in_any_direction_in_km/s": 4.07, "acoustic_impedance_of_a_polycrystal_in_MRayl": 32.3, "Debye_temperature_from_the_elastic_constants_in_K": 605, "least_lattice_thermal_conductivity_at_300_K_by_Cahill's_model_in_W/(m_K)": 1.25, "lattice_thermal_conductivity_at_300_K_by_Slack's_formula_in_W/(m_K)": null}, "structure": {"cell": {"a": 7.675, "c": 7.588}, "sites": [["Co", "2c", "1/3", "2/3", 0.25], ["Co", "6h", 0.8725, 0.745, 0.25], ["Al", "2a", 0, 0, 0], ["Al", "6h", 0.5322, 0.0644, 0.25], ["Al", "12k", 0.1943, 0.3886, 0.0601]], "relaxed_in": "PBE", "starting_structure": "a measured one from the Crystallography Open Database"}, "notes_on_the_results": {"notes": ["Sound, from the elastic constants by the DFT code's PBE: in a polycrystal 7.44 km/s lengthwise and 4.41 in shear, from a bulk modulus of 128 GPa, a shear modulus of 84.2 GPa and a density of 4.34 g/cm³. Its acoustic impedance is 32.3 MRayl.", "The three waves' speeds in km/s are 7.25, 4.62 and 4.07 along a; 7.78, 4.62 and 4.62 along c. Over all directions they range from 4.07 to 7.78.", "Debye temperature: 605 K, from a mean speed of 4.87 km/s, which is over the single crystal's directions and weights the slowest waves most.", "Cahill's model gives 1.25 W/(m K) at 300 K for the conductivity that its lattice would have as a glass, which is roughly the least that it could have.", "In PBE it is a metal, whose electrons carry and scatter heat, so Slack's estimate is left out."]}, "run_times": {"this_calculation": ["PBE relaxation in a fixed cell for the elastic constants, 4 runs (28 atoms, 9×9×9 k-mesh): from 20 s (3 steps) to 2.5 min (5 steps) on 16 vCPUs (AMD EPYC), summing to 5.5 min."]}}